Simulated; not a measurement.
{"formula": "Cs2TiF7", "space_group": "C2/c", "property": "magnetic ground state among collinear orders", "method": {"name": "r²SCAN", "program": "dft", "known_error": "On insulators without a U in our tests, it told rightly whether a magnet has a net moment or is an antiferromagnet in 124 of 135, missed measured ordered moments by 0.4 μB on average, and gave an order to 9 of 22 that really have none. Its competing phases and elements may have used any of our builds. Put on one zero, their energies agreed within 0.13 meV per atom in nine of ten, but about one magnetic run in fifty ended in another state."}, "notes": ["The moments are spins alone, and a site's is that within a sphere whose radius is about 0.4 of its atom's shortest bond.", "A label such as F1 counts that element's sites, in the structure's order.", "This is the lowest state found from 25 collinear starts.", "Where the moments lie on non-metals, the gap in r²SCAN can be far narrower than a hybrid functional's."], "caution": "Some of these results are doubtful; see the notes after them.", "structure": {"cell": {"a": 14.864, "b": 6.286, "c": 10.511, "beta": 131.83}, "sites": [["Cs", "8f", 0.1699, 0.0242, 0.0829], ["Ti", "4e", 0, 0.5073, 0.25], ["F", "4e", 0, 0.1888, 0.25], ["F", "8f", 0.0646, 0.2641, 0.7167], ["F", "8f", 0.0773, 0.3638, 0.1733], ["F", "8f", 0.1466, 0.4888, 0.4754]], "relaxed_in": "r²SCAN", "starting_structure": "a calculated one from the Alexandria database"}, "values": {"magnetic_order": "ferromagnetic", "kind_of_order_is_decided_in_this_method": false, "net_moment_μB_per_formula_unit": 1.0, "magnetisation_T": 0.064, "site_moments_μB": {"F1": 0.43, "F3": 0.27}}, "ground_state": {"method": "r²SCAN", "program": "dft", "energy_above_hull_meV_per_atom": 91}, "notes_on_the_results": {"notes": ["The lowest orders that were compared lie within 1 meV per magnetic atom of each other, so in this method the crystal would order only below about 10 K, if at all, unless other pairs of spins couple more strongly.", "The magnetic order is undecided, since the lowest states are too close to rank with confidence. One of them has opposed spins and no net moment, and the values are for another."]}}